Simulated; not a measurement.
{"formula": "Ca3Y5S8", "space_group": "R-3m", "property": "electric field gradients and quadrupole couplings", "method": {"name": "r²SCAN", "program": "dft", "known_error": "In our tests on 74 crystals, 83 quadrupole couplings of various elements lay typically 10% from the measured ones, and within 25% four times in five, though small ones can be far off."}, "notes": ["The gradients are for atoms at rest. Vzz is the tensor's principal value of largest size. A coupling is the size of eQVzz/h, for the isotope's tabulated quadrupole moment Q (Stone, IAEA, INDC(NDS)-0833, 2021). A site's number counts its element's sites in the structure's order."], "caution": "Some of these results are doubtful; see the notes after them.", "structure": {"cell": {"a": 7.866, "c": 19.38}, "sites": [["Ca", "9d", 0.5, 0, 0.5], ["Y", "3a", 0, 0, 0], ["Y", "3b", 0, 0, 0.5], ["Y", "9e", 0.5, 0, 0], ["S", "6c", 0, 0, 0.2515], ["S", "18h", 0.1661, 0.8339, 0.584]], "relaxed_in": "r²SCAN", "starting_structure": "a calculated one from the Alexandria database"}, "values": {"sites": {"Ca": {"Vzz_1e21_V_per_m2": 0.09, "asymmetry": 0.82, "isotope": "43Ca", "quadrupole_coupling_size_MHz": 0.089, "highest_NQR_line_MHz": 0.018}, "Y1": {"Vzz_1e21_V_per_m2": -0.08, "asymmetry": 0.0}, "Y2": {"Vzz_1e21_V_per_m2": -0.02}, "Y3": {"Vzz_1e21_V_per_m2": null}, "S1": {"Vzz_1e21_V_per_m2": -0.07, "asymmetry": 0.0, "Vzz_axis": "along c", "isotope": "33S", "quadrupole_coupling_size_MHz": 0.117, "highest_NQR_line_MHz": 0.058}, "S2": {"Vzz_1e21_V_per_m2": 0.56, "asymmetry": 0.1, "Vzz_axis": "towards a neighbouring Y", "isotope": "33S", "quadrupole_coupling_size_MHz": 0.948, "highest_NQR_line_MHz": 0.475}}}, "ground_state": {"method": "r²SCAN", "program": "dft", "energy_above_hull_meV_per_atom": 17, "magnetic_order": "none"}, "notes_on_the_results": {"notes": ["In 10²¹ V/m², Vzz comes out as −0.08 (asymmetry 0.11) at Y3. That isn't given as a value, since it changes much with the k-points.", "At S1, a coarser mesh of k-points changes the gradient by 11%.", "By Löwdin's projections, S1's p orbital along the axis of Vzz holds 1.61 electrons, and the two across it 1.61 each on average; S2's p orbital along the axis of Vzz holds 1.59 electrons, and the two across it 1.61 each on average. These counts move charge from anions to cations, so they compare only between sites with like neighbours, and to about 0.03 electron. In our tests an imbalance of under 0.2 electron followed the gradient poorly.", "At Ca, Y1 and Y2, a coarser mesh of k-points may change the gradient by up to a quarter, or by 0.04 × 10²¹ V/m² where it is small.", "At Y2 the asymmetry comes out as 0.00. Only Vzz is given as a value, and it shows only that the gradient is near zero, since in a metal so small a one may be mostly the k-mesh's noise.", "Where the asymmetry is near 1, Vzz's sign and axis say little."]}, "run_times": {"this_property": ["r²SCAN single point with electric field gradients, 2 runs (16 atoms): 7 s (320 k-points) and 11 s (8×8×8 k-mesh) on 16 vCPUs (AMD EPYC).", "r²SCAN single point (16 atoms, 320 k-points): 10 s on 16 vCPUs (AMD EPYC).", "Together these used 7.5 vCPU-minutes."]}}